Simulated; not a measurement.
{"formula": "Li2RaMnV2O8", "space_group": "P-3", "property": "refractive index and optical absorption", "method": {"name": "r²SCAN+U by independent particles, moved to HSE06's gap, without excitons, local fields, phonons or spin–orbit coupling", "program": "dft", "known_error": "We have no test on magnets, and in our tests on 54 other crystals with direct gaps over 1.2 eV, it missed the refractive index measured below the gap by 3% on average."}, "notes": ["In a magnet one shift for all transitions is crude, and those within an ion's own shell, which colour many such crystals, are missing.", "The onsets share the error of HSE06's gap. In our tests on 44 magnetic insulators of 3d metals, HSE06 missed the measured gap, mostly an edge of absorption, by 0.7 eV on average, and was usually too wide.", "The remaining notes are on the crystal's structure and ground state.", "Nearly all the compounds of Ra from which the hull is built are copies of like elements' compounds, so a missing competing phase is likelier than usual.", "In our tests on oxides of divalent Mn or Ni, the gap in r²SCAN with a U was mostly too narrow, by up to 1.8 eV.", "r²SCAN+U can choose the wrong magnetic order, or give one to a crystal that really has none."], "caution": "Some of these results are doubtful; see the notes after them.", "structure": {"cell": {"a": 5.295, "c": 7.346}, "sites": [["Li", "2d", "1/3", "2/3", 0.2618], ["Ra", "1a", 0, 0, 0], ["Mn", "1b", 0, 0, 0.5], ["V", "2d", "1/3", "2/3", 0.7483], ["O", "2d", "1/3", "2/3", 0.9793], ["O", "6g", 0.0351, 0.3426, 0.6809]], "relaxed_in": "r²SCAN+U (U = 1.7 eV on Mn and 1 eV on V)", "starting_structure": "a guess, made by putting other elements into another crystal's structure, with its cell estimated from like compounds, by learned potentials and a fit to DFT's volumes"}, "values": {"refractive_index_at_long_wavelengths": 2.02, "electronic_permittivity": 4.07, "refractive_index_at_589_nm": 2.08, "refractive_index_at_589_nm_by_polarisation": {"across c": 2.08, "along c": 2.07}, "birefringence_at_long_wavelengths": 0.01, "birefringence_at_589_nm": 0.016, "abbe_number": 21, "onset_of_direct_absorption_at_1_per_μm_eV": 3.82, "onset_above_band_gap_eV": 0.0, "onset_of_direct_absorption_at_10_per_μm_eV": 3.93, "direct_absorption_at_589_nm_per_μm": 0, "efficiency_of_an_ideal_solar_cell_0.5_μm_thick_by_direct_absorption_percent": 0.2}, "ground_state": {"method": "r²SCAN+U", "program": "dft", "energy_above_hull_meV_per_atom": 1, "magnetic_order": "antiferromagnetic", "kind_of_order_is_decided_in_this_method": false}, "notes_on_the_results": {"notes": ["Every transition is moved up by 1.03 eV, which makes the least direct gap 3.82 eV, as in HSE06. That is also its band gap.", "The transition across r²SCAN+U's least direct gap is weak: its Kane energy 2|p|²/m is 0.21 eV, as a mean over polarisations (0.31 across c and 0.00 along c). The first transition at that point whose mean Kane energy is 1 eV or more lies 2.02 eV higher.", "Some polarisation reaches 1 per μm at 3.82 eV, and at 3.91 eV all of them do, a spread of 0.09 eV. By axis, it is first reached at 3.82 eV across c and 3.90 eV along c.", "Up to 11 eV, the mean ε₂, smoothed by 0.1 eV, has peaks of 3.1 at 4.1 eV, 4.8 at 5.7 eV, 4.6 at 7.0 eV and 5.4 at 9.1 eV.", "The order of its spins splits polarisations that the given structure makes alike, so the spread of the onsets is unsure, and the birefringence may owe something to that order.", "The remaining notes are on the crystal's structure and ground state.", "The magnetic order is undecided, since the lowest states are too close to rank with confidence.", "The gap depends on the order: in r²SCAN+U and on the same k-points, another state, with a net moment of 5.0 μB per formula unit, has a gap that is 0.13 eV narrower."]}, "run_times": {"this_property": ["HSE06 single point with band energies (28 atoms, 12 k-points, bands at 5 k-points, spin-polarised): 60 s on 32 vCPUs (Intel Xeon).", "r²SCAN+U single point with independent-particle optics, 2 runs (28 atoms, 96 k-points, spin-polarised): 60 s (1 k-point for the optics, 83 empty bands) and 54 min (119 empty bands, k·p interpolation between the k-points) on 16 vCPUs.", "Together these used 15 vCPU-hours."]}}